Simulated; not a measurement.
{"property": "hyperfine couplings of a paramagnetic defect, as ESR and ENDOR would see them", "host": "wurtzite AlN", "formula": "AlN", "defect": "Zn on a site of Al next to a vacancy of Al", "symbol": "Zn_Al–v_Al", "charge": -1, "spin_S": "3/2", "method": "Every coupling is calculated by DFT, and not measured, in the plane-wave PAW program VASP 6.6.1 (a patched build), with the tensors as in Szász, Hornos, Marsman and Gali (Phys. Rev. B 88, 075202). Each is under its method's name: the screened hybrid HSE06; DD-PBE0, an unscreened hybrid with a share of 1/ε∞ = 0.236 of exact exchange (with ε∞ from r²SCAN in our DFT code); the meta-GGA r²SCAN; or the GGA PBEsol. With less exact exchange a trapped carrier tends to spread further. The cell has 160 sites, on r²SCAN's lattice from our DFT code, with the Γ point alone, a cutoff of 400 eV and the PAW files Al_GW, N and Zn_GW. The starting structure and the spin came from an earlier search over sites, shapes and spins, in r²SCAN and HSE06 in our DFT code. HSE06 relaxed it at that spin, aiming at forces under 0.05 eV/Å. Each method was then made self-consistent at that one structure and spin, from HSE06's orbitals. To show the one k-point's error, which is probably smaller in the hybrids, PBEsol was also run on a 2×2×2 Monkhorst–Pack mesh. The contact term includes VASP's perturbative term for the core's polarisation at N, which VASP finds with a GGA's potential in every method. It leaves out the frozen core's polarisation at Al and Zn. No zero-field splitting is given, since this method can't give one for spins on heavier atoms or on separate anions. The calculation is scalar-relativistic, with no spin–orbit coupling, and so has no g shift and no orbital term. It has no vibrations either. Nuclear spins, moments and abundances are from EasySpin's table, after Stone (IAEA INDC(NDS)-0658 and 0650). For Zn the quadrupole moment is from Stone's later table (INDC(NDS)-0833).", "lab_check": "For nuclei other than transition-metal guests' own, the method passed its check against 73 measured couplings of 45 centres: HSE06's median error in a coupling's size was 7%, with 65 within 30%. DD-PBE0's was 7%, r²SCAN's 10% and PBEsol's 19%. HSE06's median error in 16 measured quadrupole couplings' sizes was 8%, and 58 of 71 centres had the point group of their source's model. Signs weren't checked, and many of the measured values were read from abstracts or from others' tables. Another 8 measured centres have no finished calculation.", "known_error": "In tests in HSE06 on a few centres, the largest coupling of the atom with the most spin changed by up to 7% in a cell twice as large (5 centres, in SiC, AlN, Si₃N₄ and HfO₂), by up to 3% with a higher cutoff and finer grids (9 centres), and by under 1% when relaxed further (10). In the first two of those tests, weaker couplings changed by up to 11% and 6%. All of those were at the Γ point. For five more centres in smaller cells of InGaZnO₄, In₂O₃ and ZnO, three of them at a mean-value point, the higher cutoff and finer grids changed none by over 4%. In narrower gaps the spin reaches further, and the errors are larger: for Se⁺ in Si, in PBEsol, 512 sites on a mesh changed the nearest Si's coupling by about 20%, and a weaker one by over a factor of two. Each PAW file was tested on a few small radicals or free ions, against all-electron X2C in PySCF in the same functional, with the coupling's operator by our own code. Each isotope below has VASP's error in a for the worst test with s-like spin, and for the worst with pure p or d spin, whose a comes from polarisation alone, where there was such a test. Those errors are percentages of the all-electron HSE06 value, and a positive one lies on the side away from zero. With p or d spin, much of r²SCAN's and PBEsol's difference from HSE06 in a is this error in the core's treatment, so b and the atoms' spins compare the functionals more fairly. The field gradients weren't tested in that way. Quadrupole couplings of B, Zn, Ga, Ge and In may be somewhat off. Searching 61 defects again, with three times the random moves, found a lower state at 7 of their 183 stable charges (4%).", "definitions": "Couplings are for H = S·A·I, with the state's whole spin S, and include the sign of the isotope's magnetic moment. The isotropic part a is the contact term. The axial part b is half of the dipolar principal value of largest size, so an axial tensor has a + 2b along its axis and a − b across it. At g = 2, 28.0 MHz splits a line by 1 mT. Vzz is the electric field gradient's principal value of largest size, and η is |Vxx − Vyy|/|Vzz|. In the methods other than HSE06, b and Vzz are from the principal values whose axes lie nearest to HSE06's. An atom's spin is the net spin, in electrons, of all the space that is nearer to it than to any other atom, so a vacancy's is shared among its neighbours. The parts by angular momentum are those within its PAW sphere, which misses much of a diffuse orbital and can take in some of a neighbour's. Places are in Å from the defect's middle. They and the axes are in the Cartesian frame of the primitive cell below. A small v is a vacancy.", "notes": ["Another state, with Sz = 1/2, was relaxed too, and in HSE06 lies 0.07 eV above this one. That one has opposed spins, and so is a mixture of spin states, whose own energies usually lie further apart.", "The quadrupole coupling of Al may be somewhat too small, through its PAW file."], "structure_in_HSE06": {"in_words": "One Zn lies on a 4-fold site of Al, with 4 N at 1.97 to 2.03 Å. A 4-fold site of Al is empty, 3.03 Å from the Zn.", "atoms_as_element_x_y_z_spin": ["Zn -0.76 -0.44 -1.23 0.01", "N -0.98 -0.57 0.72 0.80", "N 0.87 0.50 -1.89 0.02", "N -2.44 0.50 -1.88 0.01", "N 0.76 0.44 3.27 0.33", "N -0.79 -2.37 -1.88 0.01", "N 2.51 -0.57 0.58 0.76", "N 0.76 2.47 0.58 0.76"]}, "spin_on_all_atoms_by_element": {"HSE06": {"Al": 0.02, "N": 2.97, "Zn": 0.01}, "DD-PBE0": {"Al": 0.02, "N": 2.97, "Zn": 0.01}, "r²SCAN": {"Al": 0.01, "N": 2.97, "Zn": 0.02}, "PBEsol": {"Al": 0.07, "N": 2.9, "Zn": 0.03}, "PBEsol on the mesh": {"Al": 0.07, "N": 2.9, "Zn": 0.03}}, "isotopes": {"⁶⁷Zn": {"I": "5/2", "γ/2π_MHz/T": 2.669, "Q_barn": 0.122, "natural_abundance_percent": 4.1, "tests_on_radicals": {"with s-like spin": {"all_electron_a_in_HSE06_MHz": 577, "VASP's_error_percent": {"HSE06": -2, "r²SCAN": -1, "PBEsol": 0}}, "VASP's_error_in_b_in_HSE06_percent": 3}}, "¹⁴N": {"I": "1", "γ/2π_MHz/T": 3.078, "Q_barn": 0.02044, "natural_abundance_percent": 99.632, "tests_on_radicals": {"with s-like spin": {"all_electron_a_in_HSE06_MHz": 127, "VASP's_error_percent": {"HSE06": 2, "r²SCAN": 13, "PBEsol": 5}}, "with pure p spin": {"all_electron_a_in_HSE06_MHz": 26.2, "VASP's_error_percent": {"HSE06": 6, "r²SCAN": 67, "PBEsol": 22}}, "VASP's_error_in_b_in_HSE06_percent": 3}}, "²⁷Al": {"I": "5/2", "γ/2π_MHz/T": 11.103, "Q_barn": 0.1466, "natural_abundance_percent": 100.0, "tests_on_radicals": {"with s-like spin": {"all_electron_a_in_HSE06_MHz": 640, "VASP's_error_percent": {"HSE06": -1, "r²SCAN": -5, "PBEsol": 0}}, "with pure p spin": {"all_electron_a_in_HSE06_MHz": -118, "VASP's_error_percent": {"HSE06": 4, "r²SCAN": 11, "PBEsol": -4}}, "VASP's_error_in_b_in_HSE06_percent": 0}}}, "about_the_shells": "No symmetry was imposed on the runs. The approximate point group has those of the crystal's operations that keep the nearby atoms within 0.07 Å (0.2 Å in a flexible network, if its bonds match), and the main spins and their couplings within 15%, in HSE06 or on a mesh if one was run. Spins and tensors are averaged over it, since the supercell and its k-point often have less symmetry than the defect. Where they split like nuclei by more than that, the group found is too low. A shell is the nuclei of one element that lie about as far from the defect's middle and whose principal values match within about 5% of the largest, by symmetry or by chance. Its values are their mean, and its place, neighbours and axis are those of one of them. Only the defect's own atoms, those with the most spin and the most strongly coupled are given, and none that lies nearly as close to the defect's image in the next cell. The values are for one frozen structure, whose spin can be gathered on fewer atoms than ESR finds. A real centre that hops or tunnels between like distortions shows their average, and one on another of the host's sites may differ.", "approximate_point_group": "Cs", "shells": [{"nucleus": "⁶⁷Zn", "count": 1, "role": "the defect's own", "place_Å": "-0.76 -0.44 -1.23", "from_the_nearest_atom_with_the_most_spin_Å": 1.97, "neighbours": "4 N at 1.97 to 2.03 Å", "spin_on_each_atom": {"HSE06": 0.012, "DD-PBE0": 0.012, "r²SCAN": 0.019, "PBEsol": 0.032, "PBEsol on the mesh": 0.031}, "spin_in_its_sphere_in_HSE06": {"s": -0.004, "p": -0.004, "d": 0.022}, "isotropic_a_MHz": {"HSE06": -6.13, "DD-PBE0": -6.07, "r²SCAN": -7.0, "PBEsol": -5.96, "PBEsol on the mesh": -5.75}, "axial_b_MHz": {"HSE06": 0.91, "DD-PBE0": 0.92, "r²SCAN": 1.14, "PBEsol": 1.34, "PBEsol on the mesh": 1.36}, "principal_values_in_HSE06_MHz": [-7.3, -6.76, -4.32], "axis_of_b_in_HSE06": "-0.55 -0.32 0.77", "quadrupole_coupling_eQVzz/h_MHz": {"HSE06": -4.27, "DD-PBE0": -4.22, "r²SCAN": -3.33, "PBEsol": -3.04, "PBEsol on the mesh": -2.83}, "η_in_HSE06": 0.04}, {"nucleus": "¹⁴N", "count": 1, "role": "the one with the most spin in HSE06", "place_Å": "-0.98 -0.57 0.72", "neighbours": "2 Al at 1.83 to 1.84 Å and 1 Zn at 1.97 Å", "spin_on_each_atom": {"HSE06": 0.797, "DD-PBE0": 0.794, "r²SCAN": 0.77, "PBEsol": 0.703, "PBEsol on the mesh": 0.704}, "spin_in_its_sphere_in_HSE06": {"s": 0.021, "p": 0.505}, "isotropic_a_MHz": {"HSE06": 10.6, "DD-PBE0": 10.4, "r²SCAN": 17.8, "PBEsol": 7.8, "PBEsol on the mesh": 7.78}, "core's_part_of_a_in_HSE06_MHz": -12.1, "axial_b_MHz": {"HSE06": 11.9, "DD-PBE0": 11.9, "r²SCAN": 11.6, "PBEsol": 9.87, "PBEsol on the mesh": 10.1}, "principal_values_in_HSE06_MHz": [34.4, -1.51, -1.03], "axis_of_b_in_HSE06": "0.79 0.46 0.41", "quadrupole_coupling_eQVzz/h_MHz": {"HSE06": 5.25, "DD-PBE0": 5.24, "r²SCAN": 5.0, "PBEsol": 4.21, "PBEsol on the mesh": 4.34}, "η_in_HSE06": 0.1}, {"nucleus": "¹⁴N", "count": 2, "place_Å": "2.51 -0.57 0.58", "from_the_nearest_atom_with_the_most_spin_Å": 3.49, "neighbours": "3 Al at 1.86 to 1.89 Å", "spin_on_each_atom": {"HSE06": 0.764, "DD-PBE0": 0.761, "r²SCAN": 0.729, "PBEsol": 0.641, "PBEsol on the mesh": 0.645}, "spin_in_its_sphere_in_HSE06": {"s": 0.02, "p": 0.484}, "isotropic_a_MHz": {"HSE06": 10.0, "DD-PBE0": 9.78, "r²SCAN": 16.4, "PBEsol": 7.03, "PBEsol on the mesh": 7.15}, "core's_part_of_a_in_HSE06_MHz": -11.5, "axial_b_MHz": {"HSE06": 11.6, "DD-PBE0": 11.6, "r²SCAN": 11.2, "PBEsol": 9.56, "PBEsol on the mesh": 9.61}, "principal_values_in_HSE06_MHz": [33.2, -1.58, -1.55], "axis_of_b_in_HSE06": "0.81 -0.47 -0.35", "quadrupole_coupling_eQVzz/h_MHz": {"HSE06": 5.1, "DD-PBE0": 5.09, "r²SCAN": 4.85, "PBEsol": 4.1, "PBEsol on the mesh": 4.14}, "η_in_HSE06": 0.03}, {"nucleus": "¹⁴N", "count": 1, "place_Å": "0.76 0.44 3.27", "from_the_nearest_atom_with_the_most_spin_Å": 3.24, "neighbours": "3 Al at 1.84 Å", "spin_on_each_atom": {"HSE06": 0.333, "DD-PBE0": 0.336, "r²SCAN": 0.366, "PBEsol": 0.403, "PBEsol on the mesh": 0.406}, "spin_in_its_sphere_in_HSE06": {"s": 0.014, "p": 0.229}, "isotropic_a_MHz": {"HSE06": 9.17, "DD-PBE0": 9.08, "r²SCAN": 12.0, "PBEsol": 7.37, "PBEsol on the mesh": 7.57}, "core's_part_of_a_in_HSE06_MHz": -5.46, "axial_b_MHz": {"HSE06": 5.24, "DD-PBE0": 5.28, "r²SCAN": 5.69, "PBEsol": 5.92, "PBEsol on the mesh": 5.97}, "principal_values_in_HSE06_MHz": [19.7, 3.97, 3.89], "axis_of_b_in_HSE06": "-0.01 0.00 1.00", "quadrupole_coupling_eQVzz/h_MHz": {"HSE06": 1.92, "DD-PBE0": 1.94, "r²SCAN": 2.15, "PBEsol": 2.39, "PBEsol on the mesh": 2.4}, "η_in_HSE06": 0.01}, {"nucleus": "²⁷Al", "count": 2, "place_Å": "-0.79 -2.31 1.28", "from_the_nearest_atom_with_the_most_spin_Å": 1.84, "neighbours": "4 N at 1.84 to 1.89 Å", "spin_on_each_atom": {"HSE06": 0.004, "DD-PBE0": 0.004, "r²SCAN": 0.002, "PBEsol": 0.007, "PBEsol on the mesh": 0.007}, "spin_in_its_sphere_in_HSE06": {"s": -0.003, "p": -0.004, "d": 0.005}, "isotropic_a_MHz": {"HSE06": -9.25, "DD-PBE0": -9.16, "r²SCAN": -9.53, "PBEsol": -7.7, "PBEsol on the mesh": -7.16}, "axial_b_MHz": {"HSE06": 0.51, "DD-PBE0": 0.51, "r²SCAN": 0.42, "PBEsol": 0.51, "PBEsol on the mesh": 0.5}, "principal_values_in_HSE06_MHz": [-9.88, -9.63, -8.23], "axis_of_b_in_HSE06": "-0.37 0.83 -0.42", "quadrupole_coupling_eQVzz/h_MHz": {"HSE06": -4.22, "DD-PBE0": -4.23, "r²SCAN": -4.28, "PBEsol": -4.48, "PBEsol on the mesh": -4.5}, "η_in_HSE06": 0.06}, {"nucleus": "²⁷Al", "count": 2, "place_Å": "2.35 3.14 1.26", "from_the_nearest_atom_with_the_most_spin_Å": 5.02, "neighbours": "4 N at 1.86 to 1.89 Å", "spin_on_each_atom": {"HSE06": -0.001, "DD-PBE0": -0.001, "r²SCAN": -0.002, "PBEsol": 0.002, "PBEsol on the mesh": 0.002}, "spin_in_its_sphere_in_HSE06": {"s": -0.003, "p": -0.005, "d": 0.004}, "isotropic_a_MHz": {"HSE06": -9.2, "DD-PBE0": -9.13, "r²SCAN": -9.23, "PBEsol": -7.59, "PBEsol on the mesh": -7.16}, "axial_b_MHz": {"HSE06": 0.36, "DD-PBE0": 0.36, "r²SCAN": 0.29, "PBEsol": 0.32, "PBEsol on the mesh": 0.31}, "principal_values_in_HSE06_MHz": [-9.63, -9.48, -8.48], "axis_of_b_in_HSE06": "0.87 0.23 0.44", "quadrupole_coupling_eQVzz/h_MHz": {"HSE06": -2.75, "DD-PBE0": -2.77, "r²SCAN": -2.83, "PBEsol": -3.14, "PBEsol on the mesh": -3.08}, "η_in_HSE06": 0.82}, {"nucleus": "²⁷Al", "count": 2, "place_Å": "2.30 -2.30 1.26", "from_the_nearest_atom_with_the_most_spin_Å": 3.75, "neighbours": "4 N at 1.87 to 1.89 Å", "spin_on_each_atom": {"HSE06": 0.0, "DD-PBE0": 0.0, "r²SCAN": -0.002, "PBEsol": 0.002, "PBEsol on the mesh": 0.002}, "spin_in_its_sphere_in_HSE06": {"s": -0.003, "p": -0.005, "d": 0.004}, "isotropic_a_MHz": {"HSE06": -8.86, "DD-PBE0": -8.78, "r²SCAN": -8.87, "PBEsol": -7.13, "PBEsol on the mesh": -6.99}, "axial_b_MHz": {"HSE06": 0.36, "DD-PBE0": 0.36, "r²SCAN": 0.29, "PBEsol": 0.33, "PBEsol on the mesh": 0.33}, "principal_values_in_HSE06_MHz": [-9.31, -9.14, -8.14], "axis_of_b_in_HSE06": "0.27 0.85 -0.45", "quadrupole_coupling_eQVzz/h_MHz": {"HSE06": -3.18, "DD-PBE0": -3.18, "r²SCAN": -3.2, "PBEsol": -3.46, "PBEsol on the mesh": -3.38}, "η_in_HSE06": 0.83}, {"nucleus": "²⁷Al", "count": 2, "place_Å": "2.31 -0.45 -1.30", "from_the_nearest_atom_with_the_most_spin_Å": 3.86, "neighbours": "4 N at 1.83 to 1.90 Å", "spin_on_each_atom": {"HSE06": 0.003, "DD-PBE0": 0.003, "r²SCAN": 0.001, "PBEsol": 0.005, "PBEsol on the mesh": 0.005}, "spin_in_its_sphere_in_HSE06": {"s": -0.003, "p": -0.004, "d": 0.005}, "isotropic_a_MHz": {"HSE06": -7.74, "DD-PBE0": -7.68, "r²SCAN": -7.91, "PBEsol": -6.52, "PBEsol on the mesh": -6.54}, "axial_b_MHz": {"HSE06": 0.43, "DD-PBE0": 0.43, "r²SCAN": 0.35, "PBEsol": 0.35, "PBEsol on the mesh": 0.36}, "principal_values_in_HSE06_MHz": [-8.26, -8.08, -6.88], "axis_of_b_in_HSE06": "0.36 -0.21 0.91", "quadrupole_coupling_eQVzz/h_MHz": {"HSE06": -6.57, "DD-PBE0": -6.58, "r²SCAN": -6.33, "PBEsol": -6.36, "PBEsol on the mesh": -6.36}, "η_in_HSE06": 0.59}], "agreement_between_methods": {"about": "Each is against HSE06. The overlap is 1 − Σ|s − s′|/Σ(|s| + |s′|) over all atoms, and is 1 where their spins are the same. The counts and the mean are over the shells above that have a principal value of 5 MHz or more in HSE06, and the mean is of the changes' sizes, in the principal value whose axis lies nearest to that of HSE06's largest. DD-PBE0 has nearly HSE06's share of exact exchange in this host, so their agreement is little test.", "DD-PBE0": {"overlap_of_the_atoms'_spins": 1.0, "shells_with_the_same_sign_of_a": "8 of 8", "same_strongest_shell": true, "mean_change_in_the_largest_principal_value_percent": 1}, "r²SCAN": {"overlap_of_the_atoms'_spins": 0.96, "shells_with_the_same_sign_of_a": "8 of 8", "same_strongest_shell": true, "mean_change_in_the_largest_principal_value_percent": 9}, "PBEsol": {"overlap_of_the_atoms'_spins": 0.89, "shells_with_the_same_sign_of_a": "8 of 8", "same_strongest_shell": true, "mean_change_in_the_largest_principal_value_percent": 14}}, "host_crystal": {"space_group": "P6_3mc", "primitive_cell_Å": ["3.1071 0.0000 0.0000", "-1.5536 2.6908 0.0000", "0.0000 0.0000 4.9789"], "supercell_matrix": [[-4, 0, 0], [1, -2, 2], [2, 5, 0]], "nearest_image_Å": 12.4}, "run_times": ["a rough start in PBEsol or PBEsol+U, an HSE06 relaxation, and the couplings in HSE06 and then in the three other methods, and in PBEsol on a mesh, in VASP (159 atoms): 2,701 s on 16 vCPUs (Intel Xeon).", "a rough start in PBEsol or PBEsol+U and an HSE06 relaxation of the other state, in VASP (159 atoms): 1,675 s on 16 vCPUs (AMD EPYC)."]}